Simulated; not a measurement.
{"formula": "TaPt2Zn2", "space_group": "Cmmm", "property": "relaxed structure and formation energy", "method": {"name": "r²SCAN", "program": "our DFT code", "known_error": "On alloys and other crystals with few anions or none in our tests, it missed measured formation enthalpies by 0.05 eV per atom and volumes by 1.5% on average. Its competing phases and elements may have used any of our builds. Put on one zero, their energies agreed within 0.13 meV per atom in nine of ten, but about one magnetic run in fifty ended in another state."}, "notes": ["A learned potential took the relaxation's first steps, and DFT finished it. No distortion of lower symmetry was looked for, except any that an order of spins or orbitals brings, so the crystal may be unstable against one.", "The values with spin–orbit coupling rest on a further run, with no atom moved. All the others leave it out. In our tests on six compounds, our DFT code and VASP differed by 0.01 eV per atom on average in the coupling's effect on the formation energy.", "The hull is built from a list of measured and predicted phases of these elements, in the same method. Most of those were relaxed by a learned potential and then loosely by DFT, which in a few left the potential's cell as it was.", "In our tests the cohesive energies of 22 transition metals missed by 0.4 eV per atom on average, and a compound carries its elements' errors in proportion.", "The states at the Fermi level are averaged over about 0.1 eV.", "The formation energy is relative to bcc Ta, fcc Pt and hcp Zn.", "Our list of phases has no other structure of this formula, so none was compared."], "values": {"formation_energy_eV_per_atom": -0.499, "energy_above_hull_meV_per_atom": 96, "cohesive_energy_eV_per_atom": 4.95, "band_gap_eV": 0.0, "states_at_fermi_level_per_eV_per_atom": 0.31, "unenhanced_sommerfeld_coefficient_mJ_per_K2_per_mol_of_atoms": 0.74, "density_g_per_cm3": 15.6, "volume_Å3_per_atom": 14.94, "magnetic_order": "none", "formation_energy_with_spin_orbit_eV_per_atom": -0.485, "band_gap_with_spin_orbit_eV": 0.0, "states_at_fermi_level_with_spin_orbit_per_eV_per_atom": 0.34, "dimensions_of_bonding": 3, "is_polar": false, "nearest_neighbours_Å": {"Zn–Zn": 2.42, "Ta–Zn": 2.7, "Pt–Zn": 2.74}, "neighbours": {"Ta": "2 Zn at 2.70 Å, 2 Ta at 2.75 Å and 8 Pt at 2.84 Å [cuboctahedron]", "Pt": "6 Zn (4 at 2.74 and 2 at 2.93 Å), 3 Pt (2 at 2.75 and 1 at 2.92 Å) and 4 Ta at 2.84 Å", "Zn": "4 Zn (2 at 2.42 and 2 at 2.75 Å), 1 Ta at 2.70 Å and 6 Pt (4 at 2.74 and 2 at 2.93 Å)"}, "lowest_mixture_of_other_formulas": [{"formula": "TaPt2Zn", "space_group": "P4/mmm", "share_of_atoms": 0.6, "formation_energy_eV_per_atom": -0.695, "structure_is_from": "Alexandria"}, {"formula": "PtZn3", "space_group": "I4/mmm", "share_of_atoms": 0.333, "formation_energy_eV_per_atom": -0.441, "structure_is_from": "the Materials Project"}, {"formula": "Ta3Pt", "space_group": "Pm-3n", "share_of_atoms": 0.067, "formation_energy_eV_per_atom": -0.46, "structure_is_by_analogy": true}], "energy_above_that_mixture_meV_per_atom": 96}, "structure": {"cell": {"a": 4.023, "b": 13.49, "c": 2.754}, "sites": [["Ta", "2a", 0, 0, 0], ["Pt", "4j", 0, 0.3918, 0.5], ["Zn", "4i", 0, 0.2004, 0]], "relaxed_in": "r²SCAN", "before_relaxation": {"source": "a calculated one from the Alexandria database", "space_group": "Cmmm", "cell": {"a": 4.061, "b": 13.638, "c": 2.779}, "sites": [["Ta", "2a", 0, 0, 0], ["Pt", "4j", 0, 0.3933, 0.5], ["Zn", "4i", 0, 0.1999, 0]]}}, "notes_on_the_results": {"notes": ["No lower state came from starting with parallel or opposed spins."]}, "run_times": {"relaxation_and_ground_state": ["The learned potential PET-MAD, first guess at the structure, which DFT may not use (5 atoms): 13 s on 4 vCPUs (AMD EPYC).", "Our DFT code, r²SCAN single point, 9 runs: from 6 s (5 atoms, 480 k-points, light settings) to 28 s (10 atoms, 216 k-points, spin-polarised, light settings) on 4 vCPUs, summing to 2.1 min.", "Our DFT code, r²SCAN single point, 2 runs (10 atoms, spin-polarised, light settings): 5 s (240 k-points) and 8 s (216 k-points) on 16 vCPUs (AMD EPYC).", "Our DFT code, r²SCAN relaxation (5 atoms, 480 k-points, 6 steps): 21 s on 4 vCPUs (Intel Xeon).", "Our DFT code, r²SCAN relaxation (5 atoms, 1,152 k-points, 5 steps): 7 s on 16 vCPUs (AMD EPYC).", "Our DFT code, r²SCAN single point with band energies (5 atoms, 560 k-points, bands at 485 k-points): 20 s on 4 vCPUs (Intel Xeon).", "Our DFT code, r²SCAN single point with density of states (5 atoms, 288 k-points, 2,304-point k-mesh for the density of states): 14 s on 4 vCPUs (Intel Xeon).", "Our DFT code, r²SCAN+SOC single point with density of states (5 atoms, 288 k-points, 2,304-point k-mesh for the density of states): 14 s on 16 vCPUs (AMD EPYC).", "Together these used 22 vCPU-minutes."]}}